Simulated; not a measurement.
{"formula": "FeMoO4F", "space_group": "P4/nmm", "property": "band gap", "method": {"name": "HSE06, without phonons or spin–orbit coupling", "program": "dft", "known_error": "In our tests on 44 magnetic insulators of 3d metals, HSE06 missed the measured gap, mostly an edge of absorption, by 0.7 eV on average, and was usually too wide."}, "notes": ["Whether the gap is direct is judged in the zone of the magnetic cell, which is twice as large as the crystal's primitive cell and folds its bands.", "Excitations within a partly filled d shell can absorb light far below this gap.", "The remaining notes are on the crystal's structure and ground state.", "r²SCAN+U can choose the wrong magnetic order, or give one to a crystal that really has none."], "values": {"band_gap_eV": 3.3, "gap_type": "direct", "least_direct_gap_eV": 3.3, "sizes_of_the_largest_moments_within_atomic_spheres_μB": {"Fe": 4.08}}, "structure": {"origin_choice": 2, "cell": {"a": 6.872, "c": 4.021}, "sites": [["Fe", "2c", 0.25, 0.25, 0.26], ["Mo", "2a", 0.75, 0.25, 0], ["O", "8i", 0.25, 0.5373, 0.2455], ["F", "2c", 0.25, 0.25, 0.7497]], "relaxed_in": "r²SCAN+U (U = 2.5 eV on Fe and 2.7 eV on Mo)", "starting_structure": "a calculated one from the Open Quantum Materials Database"}, "ground_state": {"method": "r²SCAN+U", "program": "dft", "energy_above_hull_meV_per_atom": 10, "band_gap_eV": 2.38, "magnetic_order": "antiferromagnetic"}, "run_times": {"this_property": ["HSE06 single point with band energies (28 atoms, 3×3×3 k-mesh, bands at 5 k-points, spin-polarised): 86 s on 16 vCPUs (AMD EPYC)."]}}